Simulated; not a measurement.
{"formula": "BaEr2NiO5", "space_group": "Immm", "property": "lattice thermal conductivity", "of": {"temperature_K": 300}, "method": {"name": "the phonons' Boltzmann equation with three-phonon, four-phonon and isotope scattering but none by spins, and wave-like tunnelling between branches, on forces from r²SCAN+U", "program": "Our DFT code, phono3py 4.13 and FourPhonon 1.3, with our own scripts for the force constants", "known_error": "In our test of r²SCAN near 300 K on 7 crystals with such strongly damped phonons, it was typically a factor of 1.4 from the measured value, and mostly too low. None of those was a metal or a magnet, or held hydrogen."}, "notes": ["The conductivity is a mean over directions, for the perfect lattice as it is at 0 K, whether or not that survives to this temperature.", "The force constants were fitted to the forces in 66 randomly displaced supercells, with Born charges found by perturbation theory in our DFT code with PBEsol+U, on the crystal as relaxed in that, with a U of 6.2 eV on Ni.", "The strongest bonds set the cubic forces' share, which says little of a loosely held atom.", "The carriers' medians are weighted by the heat that each mode carries, and that of the free path needn't be the product of the other two. These medians follow whichever modes still carry the heat, so more scattering can raise them.", "Branches are counted from the lowest at each wavevector.", "The phonons' mesh has 1,170 wavevectors, and a listed mode's share of the heat is that of all its equivalent wavevectors together. The modes nearest Γ also stand for the longer waves that the mesh misses, so their shares, and those of the lowest frequencies, depend on the mesh.", "Tunnelling between branches is in the conductivity, and is left out of the shares of the heat and of the medians.", "The 4f levels of Er, which scatter phonons and hold heat in a real crystal, are left out.", "The heat capacity and the diffusivity too are the vibrations' alone.", "Wavevectors q are in the reciprocal axes of the conventional cell.", "Our tests of these vibrations against measurement had no crystal with a partly filled 4f shell in the core.", "The remaining notes are on the crystal's structure and ground state.", "Er is calculated as trivalent, with its 4f electrons held in the core, so their moment and levels are left out. Its PAW file is pslibrary's, regenerated with an added f projector that was set by agreement with VASP.", "In our tests on oxides of divalent Mn or Ni, the gap in r²SCAN with a U was mostly too narrow, by up to 1.8 eV.", "r²SCAN+U can choose the wrong magnetic order, or give one to a crystal that really has none."], "caution": "Some of these results are doubtful; see the notes after them.", "values": {"conductivity_W_per_m_K": 3.5, "conductivity_by_axis_W_per_m_K": {"a": 4.0, "b": 3.8, "c": 2.9}, "isotopically_pure_conductivity_W_per_m_K": 3.5, "conductivity_in_100_nm_grains_W_per_m_K": 2.8, "conductivity_by_axis_within_one_100_nm_grain_W_per_m_K": {"a": 3.3, "b": 3.0, "c": 2.2}, "frequency_below_which_heat_is_carried_in_100_nm_grains_cm-1": {"50%": 79, "90%": 299}, "percent_of_heat_by_the_lowest_three_branches_in_100_nm_grains": 51, "lattice_thermal_diffusivity_mm2_per_s": 1.4, "isochoric_heat_capacity_MJ_per_m3_K": 2.59, "heat_carriers": {"median_free_path_nm": 11, "median_speed_km_per_s": 2.7, "median_lifetime_ps": 4.5, "percent_of_heat_capacity_that_carries_half_the_heat": 1.3}, "frequency_below_which_heat_is_carried_cm-1": {"50%": 66, "90%": 270}, "percent_of_heat_by_frequency_cm-1": {"0 to 50": 38, "50 to 100": 31, "100 to 150": 11, "150 to 200": 5, "200 to 250": 3, "250 to 300": 4, "300 to 350": 2, "350 to 400": 2, "over 400": 4}, "percent_of_heat_by_branch": {"1": 20, "2": 21, "3": 19, "4": 9, "5": 2, "6": 2, "7 to 27": 27}, "modes_that_carry_the_most_heat": [{"branch": 3, "at": "q = (0, 0, 1/5)", "equivalent_wavevectors": 2, "frequency_cm-1": 33, "speed_km_per_s": 5.5, "lifetime_ps": 34, "percent_of_heat": 3.3}, {"branch": 3, "at": "q = (0, 1/9, 0)", "equivalent_wavevectors": 2, "frequency_cm-1": 38, "speed_km_per_s": 5.7, "lifetime_ps": 26, "percent_of_heat": 3.1}, {"branch": 3, "at": "q = (0, 1/9, 1/5)", "equivalent_wavevectors": 4, "frequency_cm-1": 47, "speed_km_per_s": 5.2, "lifetime_ps": 14, "percent_of_heat": 2.3}, {"branch": 3, "at": "q = (1/13, 0, 0)", "equivalent_wavevectors": 2, "frequency_cm-1": 40, "speed_km_per_s": 5.6, "lifetime_ps": 16, "percent_of_heat": 1.9}, {"branch": 2, "at": "q = (1/13, 1/9, 1/5)", "equivalent_wavevectors": 8, "frequency_cm-1": 39, "speed_km_per_s": 3.3, "lifetime_ps": 14, "percent_of_heat": 1.8}, {"branch": 2, "at": "q = (0, 0, 1/5)", "equivalent_wavevectors": 2, "frequency_cm-1": 21, "speed_km_per_s": 3.3, "lifetime_ps": 48, "percent_of_heat": 1.7}, {"branch": 2, "at": "q = (1/13, 0, 0)", "equivalent_wavevectors": 2, "frequency_cm-1": 24, "speed_km_per_s": 3.4, "lifetime_ps": 36, "percent_of_heat": 1.6}, {"branch": 3, "at": "q = (1/13, 0, 1/5)", "equivalent_wavevectors": 4, "frequency_cm-1": 53, "speed_km_per_s": 5.1, "lifetime_ps": 9.5, "percent_of_heat": 1.5}], "heat_capacity_weighted_anharmonic_linewidth_percent_of_frequency": 4.6, "cubic_forces_at_classical_thermal_displacements_percent_of_harmonic": 14, "four_phonon_percent_of_heat_carrying_phonons_scattering": 10, "tunnelling_percent_of_conductivity": 13}, "structure": {"cell": {"a": 3.748, "b": 5.708, "c": 11.239}, "sites": [["Ba", "2a", 0, 0, 0], ["Er", "4j", 0.5, 0, 0.297], ["Ni", "2c", 0.5, 0.5, 0], ["O", "2d", 0.5, 0, 0.5], ["O", "8l", 0, 0.2395, 0.3491]], "relaxed_in": "r²SCAN+U (U = 2.4 eV on Ni)", "starting_structure": "a measured one from the Crystallography Open Database"}, "ground_state": {"method": "r²SCAN+U", "program": "our DFT code", "energy_above_hull_meV_per_atom": 12, "magnetic_order_without_4f_moments": "antiferromagnetic"}, "notes_on_the_results": {"notes": ["The forces are those of the antiferromagnetic state that was calculated, at 0 K. Its spins then have less symmetry than the crystal, so the fit averages the force constants over their domains, and misses the harmonic forces by 0.5%. Heat that the spins carry is left out, and so is their scattering of phonons. That scattering would lower the lattice's part, above all where the spins are disordered. In our test at 300 K, MnF₂, MnO and MnTe, and NiO and Fe₂O₃ with a U, came out at 0.7 to 1.4 times their measured conductivities, but Cr₂O₃ at 3.4 times.", "The conductivity would be 10% higher without four-phonon scattering, and 1% lower in the relaxation-time approximation.", "Our own correction for the longest sound waves, which phono3py's mesh samples poorly, gives 11% of the conductivity.", "The grains' walls are taken to scatter every phonon. The conductivity in grains includes 0.46 W/(m K) of tunnelling, which was calculated again with the walls' scattering added to the modes' widths. The values by axis within one grain include tunnelling.", "Tunnelling isn't calculated again for the mean values without four-phonon scattering and with one isotope of each element, but is held at 0.46 W/(m K).", "By the fitted force constants, the lowest optical mode at Γ is 53 cm⁻¹, moving the atoms mostly along a, with 77% of its kinetic energy on Ba and 19% on Er; and the lowest mode of the waves that double the cell, at the zone-boundary point q = (0, 0, 1), is 44 cm⁻¹, moving the atoms mostly along a, with 98% of its kinetic energy on Ba. A mode can be low because its atoms are heavy, so these shares needn't show which atom is held most loosely.", "At 300 K its phonons are strongly damped. Heat then also shifts their frequencies, which is left out, and can change the value by a third or more.", "A separate calculation of its harmonic spectrum, by frozen waves, found no imaginary mode at its own wavevectors."]}, "run_times": {"this_property": ["Drawing of randomly displaced supercells: 2 s on 4 vCPUs (AMD EPYC).", "Our DFT code, r²SCAN+U single point, 70 runs (spin-polarised): from 8 s (54 atoms, 4 k-points) to 58 s (72 atoms, 2×2×2 k-mesh) on 16 vCPUs, summing to 27 min.", "Our DFT code, PBEsol+U single point (18 atoms, 36 k-points, spin-polarised): 14 s on 4 vCPUs (AMD EPYC).", "Our DFT code, PBEsol+U single point (18 atoms, 180 k-points, spin-polarised): 22 s on 16 vCPUs (AMD EPYC).", "Our DFT code, PBEsol+U relaxation (18 atoms, 36 k-points, spin-polarised, 6 steps): 31 s on 16 vCPUs (AMD EPYC).", "Our DFT code, PBEsol+U single point with band energies, 2 runs (18 atoms, 180 k-points, spin-polarised): 19 s (bands at 20 k-points) and 26 s (bands at 89 k-points) on 16 vCPUs (AMD EPYC).", "Our DFT code, PBEsol+U DFPT permittivity and Born charges with their ground state (18 atoms, 4×4×4 k-mesh, 4×4×4 k-mesh for the field's response in a reduced basis, spin-polarised): 2.0 min on 16 vCPUs (AMD EPYC).", "phono3py and FourPhonon, phonon Boltzmann transport with three-phonon scattering and randomly sampled four-phonon processes, after a fit of force constants to given forces (9 atoms, 1,170 three-phonon q-points): 3.5 min on 16 vCPUs (AMD EPYC).", "Together these used 9.1 vCPU-hours."]}}